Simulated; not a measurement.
{"formula": "BaSi2O5", "space_group": "C2/c", "property": "elastic stiffness", "method": {"name": "r²SCAN, from the stresses under strains of about 1% with the atoms relaxed, at 0 K", "program": "dft", "known_error": "In our tests of r²SCAN on semiconductors and insulators without moments, the bulk modulus was typically 6% from the measured one (167 crystals), and the shear modulus 4%, mostly too high (57)."}, "notes": ["The constants are the independent ones, in Voigt's notation, with x along a and y in the plane of a and b.", "The first three moduli are a polycrystal's, as Hill's means of Reuss's and Voigt's bounds, and they give the sound speeds and the Debye temperature. The hydrostatic bulk modulus is a single crystal's, in the limit of zero pressure. The minimum conductivity is Cahill's estimate of what vibrations alone would carry in the same solid fully disordered, at high temperature, and isn't the crystal's.", "An elastically stable crystal can still have unstable vibrations.", "The remaining notes are on the crystal's structure and ground state.", "The gap in r²SCAN is typically 20 to 30% too narrow, by our tests."], "structure": {"cell": {"a": 23.231, "b": 4.657, "c": 13.655, "beta": 97.53}, "sites": [["Ba", "4a", 0, 0, 0], ["Ba", "8f", 0.1638, 0.4523, 0.4362], ["Si", "8f", 0.0664, 0.1069, 0.7711], ["Si", "8f", 0.1022, 0.4116, 0.1504], ["Si", "8f", 0.237, 0.3758, 0.1795], ["O", "4e", 0, 0.77, 0.25], ["O", "8f", 0.0705, 0.4665, 0.5498], ["O", "8f", 0.0693, 0.1217, 0.1807], ["O", "8f", 0.0864, 0.0064, 0.3789], ["O", "8f", 0.1077, 0.3792, 0.7476], ["O", "8f", 0.1687, 0.322, 0.1355], ["O", "8f", 0.2297, 0.0072, 0.9061], ["O", "8f", 0.2369, 0.4354, 0.7806]], "relaxed_in": "r²SCAN", "starting_structure": "a measured one from the Crystallography Open Database"}, "values": {"bulk_modulus_GPa": 56.3, "shear_modulus_GPa": 34.6, "young_modulus_GPa": 86.2, "poisson_ratio": 0.24, "elastically_stable": true, "elastic_constants_GPa": {"C11": 126, "C12": 22.8, "C13": 37.9, "C22": 87.0, "C23": 39.1, "C33": 104, "C44": 32.6, "C55": 35.6, "C66": 35.2, "C15": -2.3, "C25": -5.9, "C35": -7.5, "C46": -0.7}, "density_g_per_cm3": 3.72, "hydrostatic_bulk_modulus_GPa": 55.2, "bulk_modulus_bounds_GPa": [55.2, 57.4], "shear_modulus_bounds_GPa": [34.1, 35.2], "universal_anisotropy_index": 0.2, "bulk_over_shear_modulus": 1.63, "young_moduli_along_x_y_z_GPa": [111, 71.4, 79.3], "linear_compressibilities_along_x_y_z_per_TPa": [5.02, 8.15, 4.93], "longitudinal_sound_speed_km_per_s": 5.25, "transverse_sound_speed_km_per_s": 3.05, "mean_sound_speed_km_per_s": 3.38, "debye_temperature_K": 406, "minimum_lattice_thermal_conductivity_W_per_m_K": 1.0}, "measured": ["Measured on BaSi2O5 (phase not stated): density 3.7 g/cm³ (orthorhombic).", "Measured on BaSi2O5 (orthorhombic, Pnma): density 3.7 g/cm³ (298 K).", "Measured on BaSi2O5 (sanbornite, Pnma): density 3.77 g/cm³ (single crystal, calculated from X-ray cell)."], "ground_state": {"method": "r²SCAN", "program": "dft", "energy_above_hull_meV_per_atom": 0, "magnetic_order": "none"}, "run_times": {"this_property": ["r²SCAN relaxation in a fixed cell for the elastic constants, 8 runs (48 atoms, 40 k-points): from 19 s (2 steps) to 1.8 min (6 steps) on 16 vCPUs, summing to 8.1 min.", "r²SCAN relaxation in a fixed cell for the elastic constants (48 atoms, 40 k-points, 6 steps): 5 s on one H100 GPU.", "Together these used 2.2 vCPU-hours and 5 s of an H100."]}}